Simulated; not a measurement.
{"formula": "Mn4GeSe8", "space_group": "F-43m", "property": "magnetic moments under pressure", "method": {"name": "r²SCAN, from cells of slightly less and more volume with the shape and atoms relaxed, at 0 K", "program": "dft", "known_error": "In our tests of r²SCAN on three strongly magnetic metals, the net moment's fall with pressure was within 12% of the measured one in two of them, but three times too small in YFe₂, and in 29 crystals whose d ln m/d ln V was 1 or more, another meta-GGA found no magnetic order in half, and typically differed by a factor of two in the rest."}, "notes": ["The remaining notes are on the crystal's structure and ground state.", "Without a U, r²SCAN can turn an insulating sulfide or selenide with moments into a metal, as r²SCAN did GaV₄S₈ in our tests, though most such metals had no gap in HSE06 either.", "r²SCAN can give a metal moments that are too large, or that the real one lacks, and can choose the wrong order."], "structure": {"cell": {"a": 10.528}, "sites": [["Mn", "16e", 0.3841, 0.3841, 0.3841], ["Ge", "4a", 0, 0, 0], ["Se", "16e", 0.1359, 0.1359, 0.1359], ["Se", "16e", 0.6221, 0.6221, 0.6221]], "relaxed_in": "r²SCAN", "starting_structure": "a guess, made by putting other elements into another crystal's structure, and relaxing or resizing it with learned potentials"}, "values": {"log_moment_slope_with_log_volume": 0.44, "hydrostatic_bulk_modulus_GPa": 46.3}, "ground_state": {"method": "r²SCAN", "program": "dft", "energy_above_hull_meV_per_atom": 50, "magnetic_order": "ferromagnetic"}, "notes_on_the_results": {"notes": ["With 2% less and more volume (steps of 0.02 in ln V), and the shape and atoms relaxed, in the same magnetic order, the pressure changes by +0.96 and −0.89 GPa, which is a bulk modulus of 46.3 GPa.", "The integral of the spin density's size, which is 1.36 μB per atom, changes by −0.88% when squeezed and by +0.90% when stretched, so d ln m/d ln V is 0.44. The net moment changes by +0.059 and −0.035 μB per formula unit."]}, "run_times": {"this_property": ["r²SCAN relaxation in a fixed cell, 3 runs (13 atoms, 7×7×7 k-mesh, spin-polarised): from 29 s (5 steps) to 44 s (3 steps) on 16 vCPUs, summing to 1.8 min."]}}